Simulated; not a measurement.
{"formula": "Tl2HgGeSe4", "space_group": "I-42m", "property": "electric field gradients and quadrupole couplings", "method": {"name": "r²SCAN+rVV10", "program": "dft", "known_error": "These runs use's own PAW data, which differ from the ground state's."}, "notes": ["The gradients are for atoms at rest. Vzz is the tensor's principal value of largest size. A coupling is the size of eQVzz/h, for the isotope's tabulated quadrupole moment Q (Stone, IAEA, INDC(NDS)-0833, 2021).", "Spin–orbit coupling is left out, which can move the gradients at and beside Tl and Hg. In our tests it moved some heavy elements' by next to nothing, and Bi's in Bi₂Se₃ by over half.", "We haven't compared a gradient at Tl and Hg with measurement, so the known error doesn't cover it.", "The remaining notes are on the crystal's structure and ground state.", "Without spin–orbit coupling, a narrow gap in r²SCAN+rVV10 of a compound of Sb, Te, Hg or Tl can be too wide as well as too narrow.", "With spin–orbit coupling a gap in r²SCAN+rVV10 is usually too narrow, so it needn't be nearer the real one than the gap without."], "structure": {"cell": {"a": 7.971, "c": 6.809}, "sites": [["Tl", "4c", 0, 0.5, 0], ["Hg", "2a", 0, 0, 0], ["Ge", "2b", 0, 0, 0.5], ["Se", "8i", 0.167, 0.167, 0.2854]], "relaxed_in": "r²SCAN+rVV10", "starting_structure": "a calculated one, made by putting other elements into a structure from the Materials Project or the Crystallography Open Database and relaxing it with the learned potential PET-OMat"}, "values": {"sites": {"Tl": {"Vzz_1e21_V_per_m2": -9.41, "asymmetry": 0.26}, "Hg": {"Vzz_1e21_V_per_m2": -12.7, "asymmetry": 0.0, "Vzz_axis": "along c", "isotope": "201Hg", "quadrupole_coupling_size_MHz": 119, "highest_NQR_line_MHz": 59.6}, "Ge": {"Vzz_1e21_V_per_m2": -0.56, "asymmetry": 0.0, "isotope": "73Ge", "quadrupole_coupling_size_MHz": 2.65, "highest_NQR_line_MHz": 0.441}, "Se": {"Vzz_1e21_V_per_m2": 26.4, "asymmetry": 0.79}}}, "ground_state": {"method": "r²SCAN+rVV10", "program": "dft", "energy_above_hull_meV_per_atom": 0, "magnetic_order": "none"}, "run_times": {"this_property": ["r²SCAN+rVV10 single point with electric field gradients (8 atoms, 192 k-points): 22 s on 4 vCPUs (Intel Xeon)."]}}